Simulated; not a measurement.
{"formula": "Ba3La7Cr7Ti3O30", "space_group": "P1", "property": "orbital make-up of the electronic states", "method": {"name": "r²SCAN+U (U = 1 eV on Cr and 1.4 eV on Ti), with Löwdin's projections of the states", "program": "our DFT code", "known_error": "In our tests on eleven compounds of Cr to Ni, VASP's U, which acts on other orbitals than our DFT code's, gave the d states 1 to 9 points more of the valence edge, in one made the lowest empty state another band's, and moved the d states' centre up by up to 0.4 eV and the anion's p down by up to 0.6 in the five where those were compared, while another choice of orbitals often changes a share by 10 to 60% of itself."}, "notes": ["Our DFT code projects the states on free atoms' orbitals, made orthogonal by Löwdin's method, and our own script averages over energy, so counts and shares are approximate.", "A shell's centre is the mean energy of the middle 80% of its filled states, over all its element's atoms, and its marks are the means around their 10% and 90% points. Its count includes its share of the bonds, so a formally empty shell has one too.", "What a shell has below the lowest energy that is counted, as in the 2s bands of N, O and F, is left out, so its count can be short.", "Energies are from the valence-band top, and states are counted down to −12 eV, or −17 for Ba 5p. A shell may have gaps between its marks, so its centre is a mean and needn't be a level. Weight in a distant band can pull a mark far out, and the centre too.", "The U lowers the filled states of the shell that it acts on and raises the empty ones, so these figures depend on its size.", "The shares of the highest filled and the lowest empty state are means over any states that are degenerate with them. Those within 0.3 eV can differ, since a flatter band nearby can outweigh that state.", "The rest of the states lies in shells that aren't named, such as most elements' outer s, or in no orbital, as between the atoms. Most metals' empty p shells aren't projected on, so their neighbours' counts and shares take in part of that weight.", "The empty d shell of Ba is projected on for the shares, and not for the counts.", "The d shells of Ba and La are wide enough to take in part of the neighbours' states, so their weight in the filled states can be too high.", "The f shell of La is empty in the free atom, so its count is mixed in from other states, and its weight in the filled states depends much on the projection.", "These states are calculated without spin–orbit coupling, which would split Ba 5p.", "The remaining notes are on the crystal's structure and ground state.", "In our tests on oxides, the gap in r²SCAN with a U missed measured ones by 0.5 eV on average, and was about as often too wide as too narrow.", "r²SCAN+U can choose the wrong magnetic order, or give one to a crystal that really has none."], "caution": "The crystal's structure or ground state is in some doubt; see the notes after the results.", "structure": {"cell": {"a": 5.586, "b": 7.822, "c": 14.61, "alpha": 105.46, "beta": 101.07, "gamma": 90}, "sites": [["Ba", "1a", 0, 0, 0], ["Ba", "1a", -0.0004, 0.5037, 0.9982], ["Ba", "1a", 0.3908, 0.4011, 0.7917], ["La", "1a", 0.2073, 0.7012, 0.3992], ["La", "1a", 0.1917, 0.199, 0.3948], ["La", "1a", 0.3932, 0.895, 0.7951], ["La", "1a", 0.5975, 0.0991, 0.2], ["La", "1a", 0.6023, 0.6045, 0.2025], ["La", "1a", 0.7961, 0.7981, 0.5982], ["La", "1a", 0.7993, 0.3007, 0.5902], ["Cr", "1a", 0.0981, 0.3528, 0.2003], ["Cr", "1a", 0.0984, 0.851, 0.2004], ["Cr", "1a", 0.2958, 0.0477, 0.5939], ["Cr", "1a", 0.2961, 0.5496, 0.5943], ["Cr", "1a", 0.6991, 0.4504, 0.3966], ["Cr", "1a", 0.6996, 0.9501, 0.3977], ["Cr", "1a", 0.8933, 0.6508, 0.794], ["Ti", "1a", 0.4983, 0.7506, 0.9973], ["Ti", "1a", 0.5006, 0.2524, 0.0007], ["Ti", "1a", 0.8939, 0.15, 0.7938], ["O", "1a", 0.0075, 0.4589, 0.4902], ["O", "1a", 0.0669, 0.575, 0.6852], ["O", "1a", 0.0393, 0.6051, 0.2069], ["O", "1a", 0.0719, 0.1139, 0.6879], ["O", "1a", 0.1641, 0.1046, 0.2055], ["O", "1a", 0.1979, 0.2014, 0.8944], ["O", "1a", 0.205, 0.698, 0.8951], ["O", "1a", 0.229, 0.7977, 0.5917], ["O", "1a", 0.3142, 0.7831, 0.1033], ["O", "1a", 0.3652, 0.2968, 0.5908], ["O", "1a", 0.3154, 0.3239, 0.1034], ["O", "1a", 0.3921, 0.4392, 0.3017], ["O", "1a", 0.3963, 0.8657, 0.3006], ["O", "1a", 0.5083, -0.0376, 0.4996], ["O", "1a", 0.4787, 1.0044, 1.003], ["O", "1a", 0.5202, 0.5004, -0.0012], ["O", "1a", 0.5137, 0.5391, 0.5007], ["O", "1a", 0.585, 0.6404, 0.699], ["O", "1a", 0.5888, 0.0623, 0.6985], ["O", "1a", 0.6289, 0.2008, 0.3983], ["O", "1a", 0.6874, 0.1761, 0.8936], ["O", "1a", 0.689, 0.7218, 0.8961], ["O", "1a", 0.7694, 0.6988, 0.3943], ["O", "1a", 0.7886, 0.8178, 0.1019], ["O", "1a", 0.7912, 0.2869, 0.0996], ["O", "1a", 0.8844, 0.3596, 0.2936], ["O", "1a", 0.8654, 0.3921, 0.7901], ["O", "1a", 0.9427, 0.8969, 0.7884], ["O", "1a", 0.89, 0.9379, 0.2961], ["O", "1a", 1.0041, 0.0377, 0.4927]], "relaxed_in": "r²SCAN+U (U = 1 eV on Cr and 1.4 eV on Ti)", "starting_structure": "a calculated one from the Materials Project"}, "values": {"filled_shells": {"Ba 5p": {"electrons_per_atom": 5.9, "centre_eV": -11.05, "lower_mark_eV": -11.4, "upper_mark_eV": -8.8}, "La 5d": {"electrons_per_atom": 1.1, "centre_eV": -3.47, "lower_mark_eV": -5.1, "upper_mark_eV": -1.3}, "La 4f": {"electrons_per_atom": 0.2, "centre_eV": -2.5, "lower_mark_eV": -4.5, "upper_mark_eV": -0.9}, "Cr 3d": {"electrons_per_atom": 4.1, "centre_eV": -2.28, "lower_mark_eV": -4.7, "upper_mark_eV": -0.1}, "Ti 3d": {"electrons_per_atom": 1.9, "centre_eV": -4.11, "lower_mark_eV": -5.2, "upper_mark_eV": -2.3}, "O 2p": {"electrons_per_atom": 5.0, "centre_eV": -3.07, "lower_mark_eV": -4.9, "upper_mark_eV": -1.3}}, "shares_within_0.3_eV_of_the_valence_band_top_percent": {"Cr 3d": 57, "O 2p": 36, "La 5d": 3, "La 4f": 1, "the rest": 3}, "shares_within_0.3_eV_of_the_conduction_band_bottom_percent": {"Ti 3d": 78, "O 2p": 10, "Cr 3d": 5, "La 5d": 2, "La 4f": 2, "Ba 5d": 1, "the rest": 1}, "shares_of_the_highest_filled_state_percent": {"Cr 3d": 56, "O 2p": 39, "La 5d": 2, "La 4f": 1, "the rest": 2}, "shares_of_the_lowest_empty_state_percent": {"Ti 3d": 78, "O 2p": 9, "Cr 3d": 7, "La 5d": 2, "Ba 5d": 2, "La 4f": 1, "the rest": 1}, "other_spins_edge_below_the_valence_band_top_eV": 0.02, "other_spins_edge_above_the_conduction_band_bottom_eV": 0.03, "top_and_bottom_have_opposite_spins": true}, "ground_state": {"method": "r²SCAN+U", "program": "our DFT code", "energy_above_hull_meV_per_atom": 8, "magnetic_order": "ferrimagnetic", "kind_of_order_is_decided_in_this_method": false}, "notes_on_the_results": {"notes": ["The highest energy at which Ba 5p holds most of the states is −10.68 eV, and the next band begins 4.75 eV above that.", "The remaining notes are on the crystal's structure and ground state.", "The crystal's relaxation moved far from the starting structure.", "The magnetic order is undecided, since the lowest states are too close to rank with confidence."]}, "run_times": {"this_property": ["Our DFT code, r²SCAN+U single point with density of states, 2 runs (50 atoms, 60 k-points, 320-point k-mesh for the density of states, spin-polarised): 56 to 72 min each on 16 vCPUs (Intel Xeon).", "Of these, the runs added for the analysis of the shells (methods run: r²SCAN+U) used 15 vCPU-hours.", "Of these, the runs added for the analysis of the band edges (methods run: r²SCAN+U) used 19 vCPU-hours.", "A calculation may also rest on runs that weren't added for it."]}}